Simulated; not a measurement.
{"formula": "Sr3AlSbO7", "space_group": "I4mm", "property": "refractive index and optical absorption", "method": {"name": "r²SCAN by independent particles, moved to HSE06's gap, without excitons, local fields, phonons or spin–orbit coupling", "program": "dft", "known_error": "In our tests on 54 crystals with direct gaps over 1.2 eV, it missed the refractive index measured below the gap by 3% on average, while Abbe numbers were about a quarter too high, and absorption near the edge was often only half the measured."}, "notes": ["If p, d or f levels of Sb form a band edge, spin–orbit coupling mixes them, which can brighten a weak or forbidden transition, though not one that parity forbids, and can shrink the spread between polarisations.", "The onsets share the error of HSE06's gap. In our tests on 31 oxides and halides of Zn, Cd, Ga, In, Ge, Sn or Sb, HSE06's gap was nearly always narrower than the measured one, by 0.55 eV on average.", "The remaining notes are on the crystal's structure and ground state.", "The gap in r²SCAN is typically 20 to 30% too narrow, by our tests."], "structure": {"cell": {"a": 3.881, "c": 20.922}, "sites": [["Sr", "2a", 0, 0, 0], ["Sr", "2a", 0, 0, 0.1633], ["Sr", "2a", 0, 0, 0.3734], ["Al", "2a", 0, 0, 0.5749], ["Sb", "2a", 0, 0, 0.7774], ["O", "2a", 0, 0, 0.4859], ["O", "2a", 0, 0, 0.6859], ["O", "2a", 0, 0, 0.8732], ["O", "4b", 0, 0.5, 0.0837], ["O", "4b", 0, 0.5, 0.2829]], "relaxed_in": "r²SCAN", "starting_structure": "a calculated one, made by putting other elements into a structure from the Materials Project or the Crystallography Open Database and relaxing it with the learned potential PET-OMat"}, "values": {"refractive_index_at_long_wavelengths": 1.86, "electronic_permittivity": 3.44, "refractive_index_at_589_nm": 1.89, "refractive_index_at_589_nm_by_polarisation": {"across c": 1.87, "along c": 1.92}, "birefringence_at_long_wavelengths": 0.044, "birefringence_at_589_nm": 0.051, "abbe_number": 38, "onset_of_direct_absorption_at_1_per_μm_eV": 3.53, "onset_above_band_gap_eV": 0.67, "onset_of_direct_absorption_at_10_per_μm_eV": 6.22, "direct_absorption_at_589_nm_per_μm": 0, "efficiency_of_an_ideal_solar_cell_0.5_μm_thick_by_direct_absorption_percent": 0.8}, "ground_state": {"method": "r²SCAN", "program": "dft", "energy_above_hull_meV_per_atom": 50, "magnetic_order": "none"}, "notes_on_the_results": {"notes": ["Every transition is moved up by 0.95 eV, which makes the least direct gap 3.45 eV, as in HSE06. The band gap in HSE06 is 2.86 eV, and without phonons nothing is absorbed between the two.", "The transition across r²SCAN's least direct gap, at Γ, is weak: its Kane energy 2|p|²/m is 0.65 eV, as a mean over polarisations (0.98 across c and 0.00 along c). That is summed over the 2 transitions within about 0.03 eV of the lowest. The first transition at that point whose mean Kane energy is 1 eV or more lies 0.61 eV higher.", "Some polarisation reaches 1 per μm at 3.49 eV, and at 3.89 eV all of them do, a spread of 0.40 eV. By axis, it is first reached at 3.49 eV across c and 3.89 eV along c. In between, the strongest absorption falls back to 1.2 per μm, at 3.88 eV.", "Up to 10 eV, the mean ε₂, smoothed, has a peak of 0.42 at 4.3 eV.", "Sunlight (AM1.5G) offers 2.7 mA/cm² above the band gap of 2.86 eV, of which a film 500 nm thick on a mirror, with no reflection at its front, absorbs 0.3 by direct transitions. With only the radiative loss of a perfect absorber with that gap, a film's efficiency would be 0.8%. With so indirect a gap a real film also absorbs with a phonon's help, as silicon does, and could be far more efficient."]}, "run_times": {"this_property": ["HSE06 single point with band energies (12 atoms, 72 k-points, bands at 1 k-point): 20 s on 16 vCPUs (AMD EPYC).", "r²SCAN single point with independent-particle optics, 2 runs (12 atoms, 100 k-points): 13 s (1 k-point for the optics, 34 empty bands) and 2.6 min (51 empty bands) on 4 vCPUs (AMD EPYC).", "Together these used 17 vCPU-minutes."]}}